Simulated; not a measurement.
{"formula": "BaMg2F6", "space_group": "P4/mmm", "property": "Bader charges", "method": {"name": "r²SCAN, with Bader's analysis of the density", "program": "our DFT code", "known_error": "In our tests on over 100 crystals, our DFT code's and VASP's mean charges of an element differed by 0.01 e in the median, and by about 0.3 e at most, in perchlorates, where our DFT code's match a calculation with all the electrons."}, "notes": ["A Bader charge is not an oxidation state: in a salt it's usually smaller, and in an alloy it also counts how the atoms share the space.", "Our own script averages the atoms' charges, and gives any maximum of the density on a bond between two like atoms of a non-metal or metalloid to those atoms.", "The remaining notes are on the crystal's structure and ground state.", "The gap of a halide in r²SCAN is typically 25 to 35% too narrow, by our tests."], "values": {"mean_charges_e": {"Ba": 1.71, "Mg": 1.8, "F": -0.88}, "mean_basin_volumes_Å3": {"Ba": 20.7, "Mg": 4.7, "F": 15.3}}, "structure": {"cell": {"a": 3.951, "c": 8.314}, "sites": [["Ba", "1a", 0, 0, 0], ["Mg", "2h", 0.5, 0.5, 0.2761], ["F", "1c", 0.5, 0.5, 0], ["F", "1d", 0.5, 0.5, 0.5], ["F", "4i", 0, 0.5, 0.2277]], "relaxed_in": "r²SCAN", "starting_structure": "a calculated one, made by putting other elements into a structure from the Materials Project or the Crystallography Open Database and relaxing it with the learned potential PET-OMat"}, "ground_state": {"method": "r²SCAN", "program": "our DFT code", "energy_above_hull_meV_per_atom": 44, "magnetic_order": "none"}, "notes_on_the_results": {"notes": ["The basins leave out 6% of the cell, where the density is under 0.001 electrons per bohr³."]}, "run_times": {"this_property": ["Our DFT code, r²SCAN single point with Bader charges (9 atoms, 294 k-points): 7 s on 4 vCPUs (AMD EPYC)."]}}